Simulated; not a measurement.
{"formula": "PdSn3", "space_group": "Cmcm", "property": "orbital make-up of the electronic states", "method": {"name": "r²SCAN, with Löwdin's projections of the states", "program": "our DFT code", "known_error": "In our tests on 61 crystals, our DFT code and VASP agreed within 0.05 eV on a centre and 1 point on a share nine times in ten, but another choice of orbitals often changes a share by 10 to 60% of itself, and typically moves a centre by 0.1 eV, or by 0.3 for an early metal's d and 0.7 for a metal's p."}, "notes": ["Our DFT code projects the states on free atoms' orbitals, made orthogonal by Löwdin's method, and our own script averages over energy, so counts and shares are approximate.", "A shell's centre is the mean energy of the middle 80% of its filled states, over all its element's atoms, and its marks are the means around their 10% and 90% points. Its count includes its share of the bonds, so a formally empty shell has one too.", "Energies are from the Fermi level, and states are counted down to −12 eV, or −17 for Sn 5s and Sn 5p. A shell may have gaps between its marks, so its centre is a mean and needn't be a level. Weight in a distant band can pull a mark far out, and the centre too.", "Densities of states are of both spins, and are converged to about 5%, except beside narrow peaks and in dips. Those at the Fermi level are averaged over about 0.1 eV, so beside a steep edge they take in its tail.", "The rest of the states lies in shells that aren't named, such as most elements' outer s, or in no orbital, as between the atoms. Most metals' empty p shells aren't projected on, so their neighbours' counts and shares take in part of that weight.", "These states are calculated without spin–orbit coupling, which would split Sn 5p.", "The remaining notes are on the crystal's structure and ground state.", "r²SCAN puts grey tin, the reference for Sn, about 0.1 eV per atom too far below white tin, the metal (against the real difference in Mehl et al., arXiv:2010.07168). So a metal's formation energy can be about 0.1 eV too high for each Sn atom, as our fit to measured intermetallics also finds, with a wide scatter. That changes its energy above the hull only where elemental Sn is a competing phase."], "caution": "The crystal's structure or ground state is in some doubt; see the notes after the results.", "structure": {"cell": {"a": 4.173, "b": 10.446, "c": 8.564}, "sites": [["Pd", "4c", 0, 0.2302, 0.25], ["Sn", "4c", 0, 0.9228, 0.25], ["Sn", "8f", 0, 0.3583, 0.5443]], "relaxed_in": "r²SCAN", "starting_structure": "a calculated one from the Alexandria database"}, "values": {"filled_shells": {"Pd 4d": {"electrons_per_atom": 9.3, "centre_eV": -3.46, "lower_mark_eV": -5.0, "upper_mark_eV": -1.9}, "Sn 5s": {"electrons_per_atom": 1.6, "centre_eV": -6.73, "lower_mark_eV": -10.0, "upper_mark_eV": -1.4}, "Sn 5p": {"electrons_per_atom": 2.3, "centre_eV": -3.53, "lower_mark_eV": -8.4, "upper_mark_eV": -0.6}}, "states_at_the_fermi_level_per_eV_per_atom": 0.43, "mean_states_per_eV_per_atom_in_ranges_from_the_fermi_level": {"−1.5 to 0 eV": 0.48, "−0.3 to 0 eV": 0.45, "0 to 0.3 eV": 0.44, "0 to 1.5 eV": 0.44}, "shares_at_the_fermi_level_percent": {"Sn 5p": 63, "Sn 5s": 18, "Pd 4d": 13, "the rest": 6}, "states_at_the_fermi_level_per_eV_per_atom_of_its_element": {"Pd 4d": 0.23, "Sn 5s": 0.1, "Sn 5p": 0.37}}, "ground_state": {"method": "r²SCAN", "program": "our DFT code", "energy_above_hull_meV_per_atom": 156, "magnetic_order": "none"}, "notes_on_the_results": {"notes": ["Within 1.5 eV of the Fermi level the density of states, per eV and atom and averaged over about 0.1 eV, is highest (0.52) at the lower end of that range. Within 1.5 eV of the Fermi level it is lowest (0.39) at +1.20 eV.", "The remaining notes are on the crystal's structure and ground state.", "Another structure of this formula, a measured one (COD 1536193) in space group Cmce, lies 106 meV per atom below the crystal."]}, "run_times": {"this_property": ["Our DFT code, r²SCAN single point with density of states (8 atoms, 324 k-points, 2,312-point k-mesh for the density of states): 42 s on 16 vCPUs (Intel Xeon)."]}}